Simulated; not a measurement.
{"formula": "Rb2ReO4", "space_group": "C2/m", "property": "magnetic ground state among collinear orders", "method": {"name": "r²SCAN", "program": "dft", "known_error": "On insulators without a U in our tests, it told rightly whether a magnet has a net moment or is an antiferromagnet in 124 of 135, missed measured ordered moments by 0.4 μB on average, and gave an order to 9 of 22 that really have none. Its competing phases and elements may have used any of our builds. Put on one zero, their energies agreed within 0.13 meV per atom in nine of ten, but about one magnetic run in fifty ended in another state."}, "notes": ["The moments are spins alone, and a site's is that within a sphere whose radius is about 0.4 of its atom's shortest bond.", "A label such as O1 counts that element's sites, in the structure's order.", "The values with spin–orbit coupling rest on a further run, with no atom moved and the spins started along c. All the others leave it out."], "caution": "Some of these results are doubtful; see the notes after them.", "structure": {"cell": {"a": 13.171, "b": 6.303, "c": 7.742, "beta": 117.4}, "sites": [["Rb", "4i", 0.013, 0, 0.2394], ["Rb", "4i", 0.3446, 0, 0.2533], ["Re", "4i", 0.3244, 0, 0.7729], ["O", "4i", 0.1717, 0, 0.6493], ["O", "4i", 0.4176, 0, 0.6635], ["O", "8j", 0.1456, 0.2533, 0.1023]], "relaxed_in": "r²SCAN", "starting_structure": "a calculated one, made by putting other elements into a structure from the Materials Project or the Crystallography Open Database and relaxing it with the learned potential PET-OMat"}, "values": {"magnetic_order": "antiferromagnetic", "kind_of_order_is_decided_in_this_method": true, "net_moment_μB_per_formula_unit": 0.0, "site_moments_μB": {"Re": [0.28, -0.28], "O1": [0.06, -0.06], "O2": [0.07, -0.07], "O3": [0.07, -0.07]}, "with_spin_orbit": {"sizes_of_spin_moments_μB": {"Re": 0.28}}, "without_it_on_the_same_k_points": {"sizes_of_spin_moments_μB": {"Re": 0.28}}, "list_of_orders": [{"order": "the ground state's order (spins opposed in none of the Re–Re pairs at 4.33 Å, all at 4.90 Å and all at 5.70 Å)", "energy_meV_per_magnetic_atom": -3.9}, {"order": "spins opposed in none of the Re–Re pairs at 4.33 Å, half at 4.90 Å and half at 5.70 Å", "energy_meV_per_magnetic_atom": -3.6}, {"order": "spins opposed in all of the Re–Re pairs at 4.33 Å, half at 4.90 Å and half at 5.70 Å", "energy_meV_per_magnetic_atom": -3.3}, {"order": "spins opposed in all of the Re–Re pairs at 4.33 Å, all at 4.90 Å and none at 5.70 Å", "energy_meV_per_magnetic_atom": -3.3}, {"order": "parallel spins", "energy_meV_per_magnetic_atom": 0}]}, "ground_state": {"method": "r²SCAN", "program": "dft", "energy_above_hull_meV_per_atom": 23}, "notes_on_the_results": {"notes": ["By their coarse meshes of k-points, the list's energies can be several meV off.", "Spins are parallel out to 4.33 Å, and opposed in all of the Re–Re pairs at 4.90 Å and in all at 5.70 Å. The spins form alternating (010) layers, 3.2 Å apart.", "This is the lowest state found from 11 collinear starts. The list's distances and energies, per Re, are from rougher runs with fewer k-points, on the structure relaxed from parallel spins. With the full k-points, and relaxed only where that promised a gain, this state lies 3.9 meV per Re below parallel spins. Relaxing this order promised next to no gain, so its structure is the one to which the parallel start relaxed. The list leaves out further states, from −2.5 up.", "Where a spin is spread over several atoms, as here, the gap in r²SCAN was typically about half of HSE06's in our tests."]}}